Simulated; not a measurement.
{"film": "amorphous InGaZnO₄ of low density (5.24 g/cm³)", "defect": "one H in an oxygen vacancy", "method": "Plane-wave PAW DFT in VASP 6.6.1, with the potentials In_d, Ga_d_GW, Zn, O and H, at 450 eV, in a periodic amorphous cell of about 72 metal atoms, made self-consistent at the one k-point (¼, ¼, ¼). Each run begins with a rough one in PBEsol, which in a charged cell gives a BRMIX warning, as it starts from neutral atoms. Every run is a single point at a structure that r²SCAN relaxed in our DFT code, in a cell that a learned potential had quenched. A defect's structure is a minimum from a search about one site. It needn't be the lowest there, nor its charge the stable one. The cell has one defect for about 100 O, and a uniform background cancels any charge. Its O are matched to the perfect film's by the least movement, which also names any vacant site, and a distance from the defect is from the nearest of that site and its H. r²SCAN and LAK are meta-GGAs, and HSE06 is a screened hybrid. A hyperfine coupling, as ESR or ENDOR sees it, is between the cell's one unpaired electron and a nucleus, with the atoms at rest, scalar relativity and no spin–orbit coupling. It has an isotropic (Fermi contact) part and a dipolar one, and its principal values include both. The core's polarisation is included for O, and left out for the metals. The nuclear g-factors are 5.586 for ¹H, −0.758 for ¹⁷O, 1.231 for ¹¹⁵In, 1.344 for ⁶⁹Ga and 0.350 for ⁶⁷Zn, from PySCF's table. An atom's spin is that within its own sphere, so the atoms' spins add up to less than one, and H's small sphere holds only about 37% of a neutral H atom's. The spread is the share of the atoms over which the spin lies, by the participation ratio of their spins' sizes. The pattern's standard deviation is that in field of all the ESR lines together, resolved splittings included, from the couplings of all the cell's In, Ga and H, taken as those isotopes, over all directions, at a g of 2 and in a much greater field. It isn't one line's width, and where one nucleus gives most of it, ESR may see separate lines. In, Ga and Zn count as bonded to O within 2.65, 2.35 and 2.5 Å, and to H within 2.45, 2.2 and 2.25, and H to O within 1.3. Sites with no such form, which can be most of them, give no value. Two sites that lead to one form count once, and a quantity is over those that have it in all its methods.", "film's_making": "The film is modelled by 8 cubic, periodic and stoichiometric cells of 168 atoms, with no surface and no hydrogen of their own. A learned potential cooled each from a melt, at 10 K/ps from 1,900 to 700 K, in a swollen box that it then released, which left it less dense, with wider voids. r²SCAN relaxed the cells to zero pressure, though a cube keeps a shear stress of about 1 GPa, and aged them: it put a vacancy (neutral, and +2) or a proton at each O, or a hydride beside each metal atom, relaxed, undid that and relaxed again, and kept any form that was over 0.04 eV lower with no O–O or metal–metal bond. A wider search can still find lower ones. A sputtered or ALD film isn't made so, and its structure may differ.", "known_errors": "Such a form is almost never the stable one, and many sites have none. Of about 2,100, 99% lay over the mean of the two neighbouring charges in HSE06, and a neutral H atom by 1.7 to 3.2 eV. In eight small radicals in r²SCAN, each element's largest principal values were on average within 3% of those of PySCF with all electrons. In another, whose spin lies in a p orbital of O, r²SCAN's isotropic part there was 50% too large, and HSE06's 4%. At a Zn with spin in its d shell, the core's term that is left out can exceed the isotropic coupling. In six defects' cells in r²SCAN, four k-points moved the largest isotropic coupling by at most 3%, though in three the gap closed, so a larger cell, which wasn't tried, might not hold the electron so. LAK's and HSE06's values are at r²SCAN's structure, and would differ at their own. No second code has repeated a film.", "lab_check": "Against the largest principal values at ten nuclei, of interstitial Zn in ZnSe, H in CaF₂, muonium in MgO and the radicals ZnH, GaO and InO, HSE06's median miss was 5%, with eight within 30%, which passes our bars of 15% and three quarters. r²SCAN's was 5%, and LAK's 6%. But the only Ga and In among them, in GaO and InO, were 46 and 68% too small in HSE06, 30 and 44% in r²SCAN, and 10 and 12% in LAK. We found no measured coupling of a vacancy, or in a film.", "summary_of": "Hyperfine couplings", "density_g/cm³": 5.24, "cells": 8, "the standard deviation of the whole ESR pattern at charge 0 (with one electron trapped on metals), in mT": {"values": 29, "how_many_of_those_are_of_a_form_that": {"is shallow in r²SCAN, and may ionise in a larger cell": 12, "lies over another that a wider search found at its site": 9, "is a separate and much higher structure": 2, "relaxes to another structure in HSE06": 1}, "standard_deviation": {"r²SCAN": 247.8, "LAK": 257.7, "HSE06": 264.3}, "least": {"r²SCAN": 41.6, "LAK": 41.3, "HSE06": 43.1}, "most": {"r²SCAN": 729.7, "LAK": 759.1, "HSE06": 754.6}}, "¹H's isotropic coupling at an H that isn't a hydroxyl's at charge 0 (with one electron trapped on metals), in MHz": {"values": 29, "how_many_of_those_are_of_a_form_that": {"is shallow in r²SCAN, and may ionise in a larger cell": 12, "lies over another that a wider search found at its site": 9, "is a separate and much higher structure": 2, "relaxes to another structure in HSE06": 1}, "mean": {"LAK": 58, "HSE06": 53}, "standard_deviation": {"r²SCAN": 69, "LAK": 66, "HSE06": 66}, "least": {"r²SCAN": 5, "LAK": 4, "HSE06": 4}, "mean_by_the_atom's_neighbours,_or_for_a_hydroxyl's_H_by_its_O's": {"Ga (4 values)": {"r²SCAN": 34, "LAK": 33, "HSE06": 28}, "GaZn (6 values)": {"r²SCAN": 20, "LAK": 19, "HSE06": 16}, "InZn (9 values)": {"r²SCAN": 94, "LAK": 88, "HSE06": 85}, "Zn2 (5 values)": {"r²SCAN": 76, "LAK": 75, "HSE06": 67}}}, "¹¹⁵In's isotropic coupling at the metal with the most spin at charge 0 (with one electron trapped on metals), in MHz": {"values": 16, "how_many_of_those_are_of_a_form_that": {"is shallow in r²SCAN, and may ionise in a larger cell": 7, "lies over another that a wider search found at its site": 3, "is a separate and much higher structure": 1}, "standard_deviation": {"r²SCAN": 1482, "LAK": 1555, "HSE06": 1502}, "most": {"r²SCAN": 7109, "LAK": 7396, "HSE06": 7353}, "mean_by_the_atom's_neighbours,_or_for_a_hydroxyl's_H_by_its_O's": {"3 O (7 values)": {"r²SCAN": 5964, "LAK": 6215, "HSE06": 6322}, "4 O (9 values)": {"r²SCAN": 4508, "LAK": 4602, "HSE06": 4910}}}, "⁶⁹Ga's isotropic coupling at the metal with the most spin at charge 0 (with one electron trapped on metals), in MHz": {"values": 12, "how_many_of_those_are_of_a_form_that": {"is shallow in r²SCAN, and may ionise in a larger cell": 5, "lies over another that a wider search found at its site": 5, "is a separate and much higher structure": 1, "relaxes to another structure in HSE06": 1}, "mean": {"r²SCAN": 1800, "LAK": 1876, "HSE06": 1872}, "standard_deviation": {"r²SCAN": 997, "LAK": 1080, "HSE06": 1043}, "least": {"r²SCAN": 832, "LAK": 851, "HSE06": 911}, "most": {"r²SCAN": 3969, "LAK": 4316, "HSE06": 4183}}}